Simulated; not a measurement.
{"material": "amorphous SiO₂/largely crystalline HfO₂ with an oxide layer of 75% Na and 25% Li", "family": "dipole layers between amorphous silica and largely crystalline hafnia", "design": {"dopant": "Li", "codopant": "Na", "share": 75}, "added_cations_1e14_per_cm2": {"Li": 1.81, "Na": 5.44}, "method": "Learned potentials made this structure. NEP89 quenched the two films, and PET-MAD relaxed them, and then, with every mass set to 25 u, melted the middle of the stack at 5000 K, held it at 3200 K for 4.5 ps, cooled it to 1400 K in 9 ps and then to 100 K, and relaxed it. r²SCAN at 500 eV (PAW, Γ point, dipole correction) then relaxed it for up to 12 steps, towards 0.12 eV/Å. Atoms tagged 0 stayed where the potentials put them, and those tagged 2 moved as one body. The undoped stacks' and crystalline oxides' values were calculated beforehand in the DFT code, with the same PAW files. A threshold shift is the vacuum step of a blank, which is the same stack with a layer of HfO₂, less this stack's.", "check_against_measurements": "This method missed its check: for six elements, differences between mean shifts were 0.32 V off, where 0.25 was allowed and predicting no change gives 0.44. That supports a large change's direction, and not its size. The other quantities are unchecked. No measured shift was compared for Li. No measured shift was compared for Na.", "limits": "There is no silicon channel, gate metal or fixed charge, and the layer was put at the interface by hand. The potentials have no explicit long-range electrostatics. PET-MAD's energies favour large dipoles more than r²SCAN's do, so it probably exaggerates differences between layers. The slab's free faces can set its gap. The melt's height is fixed by an assumed volume for each oxide, which the added thickness mostly repeats.", "note": "This is one small glass. Its step scatters from glass to glass by 0.6 to 1.2 V, depending on the layer, so only the mean of many is a prediction. A state's shares are as the DFT code divides it among the atoms, and another division would give other shares.", "zero_of_the_shifts": "The blank only adds HfO₂ to HfO₂, which should shift nothing, yet its vacuum step lies 0.26 ± 0.05 V from that of the stack with no layer, for an unknown cause. So the zero of these shifts is unsure by about that much, and those from the blank were mostly more negative than the measured ones.", "threshold_shift_of_all_cells_V": {"mean": -1.454, "standard_error": 0.088, "cells": 125, "mean_from_the_stack_with_no_layer": -1.189}, "r2SCAN": {"vacuum_step_hafnia_less_silica_eV": 0.205, "slab_gap_eV": 3.92, "highest_filled_state_shares": {"O": 0.95, "Si": 0.0, "Hf": 0.05, "Na": 0.0, "Li": 0.0}, "lowest_empty_state_shares": {"O": 0.64, "Si": 0.24, "Hf": 0.02, "Na": 0.08, "Li": 0.03}, "threshold_shift_V": -1.755, "largest_force_left_eV_per_angstrom": 0.082, "dopants": {"Li": {"effective_coordination_number": 3.0, "oxygen_bond_angstrom": 1.996, "share_of_its_oxygens_on_Si": 1.0, "share_of_its_oxygens_on_Hf": 0.0}, "Na": {"effective_coordination_number": 4.1, "oxygen_bond_angstrom": 2.361, "share_of_its_oxygens_on_Si": 0.38, "share_of_its_oxygens_on_Hf": 0.76}}, "Si_O_Si_bridges": 43, "oxygens_on_one_Si": 10, "O_O_bonds": 0}, "structure_from_the_learned_potentials": {"cell_angstrom": [10.5, 10.5, 28.0], "elements": "O O Si O O O O O O O Si O O O Si Si O O Si Si O O Si Si O O Si O Si Si O Si Si Si Si Si O Si Si O Si O Si O O O O O Si O O O O O O Si O O O O O O O Si O O Si O O O O O Hf O O Hf O O O O O Hf Hf Hf O Hf O O O O Hf O O O Hf O O Hf Hf O O O O O O O Hf O O O Hf Hf Hf O O O O O O O O Hf O O O Hf Hf Hf O Hf O Hf O O Hf O O O O Hf Hf Hf O O Na O Na Li O Na Li O Na Na Na O", "tags": "010111010010110100001001011111000111000000000101000011110111110111111000211212212211112222212211112211211212211121122121221121121222211211221221111111111111", "positions_angstrom": [[8.918, 8.432, 8.352], [1.152, 0.192, 14.725], [9.775, 1.052, 7.118], [7.77, 2.272, 10.472], [7.24, 7.761, 10.419], [5.696, 1.218, 11.27], [4.837, 8.443, 7.95], [8.504, 4.572, 11.56], [6.283, 1.078, 8.566], [0.777, 1.049, 6.531], [3.491, 8.61, 15.692], [5.702, 6.305, 5.522], [0.565, 0.38, 10.994], [4.988, 6.484, 9.982], [7.134, 6.383, 6.394], [2.12, 10.043, 13.603], [3.78, 4.45, 5.267], [2.109, 9.531, 5.406], [1.842, 8.138, 6.247], [5.511, 2.351, 7.92], [3.441, 9.318, 14.194], [2.535, 3.349, 7.22], [4.111, 5.93, 5.917], [8.806, 3.468, 10.398], [6.579, 3.515, 7.697], [1.291, 9.069, 12.593], [0.405, 1.53, 9.897], [0.882, 5.496, 11.723], [10.436, 9.628, 11.848], [8.34, 8.719, 9.872], [4.159, 5.885, 7.541], [8.142, 3.76, 7.419], [2.794, 3.078, 8.789], [2.769, 2.369, 13.155], [2.175, 4.744, 11.284], [7.44, 4.636, 12.836], [8.94, 2.442, 6.819], [2.239, 0.499, 6.104], [9.228, 8.556, 6.761], [8.087, 7.658, 5.992], [5.133, 6.892, 8.384], [8.111, 5.044, 6.394], [3.501, 2.99, 5.956], [4.367, 2.756, 8.989], [4.866, 2.257, 6.446], [10.294, 2.872, 10.559], [2.849, 6.98, 5.598], [6.242, 5.715, 12.414], [3.508, 9.333, 8.279], [3.264, 0.193, 7.385], [6.653, 6.576, 7.936], [2.259, 8.384, 7.816], [7.755, 10.226, 10.146], [10.464, 0.484, 16.899], [2.682, 0.799, 12.701], [5.557, 2.662, 12.049], [0.204, 7.961, 6.304], [2.401, 4.382, 9.682], [5.359, 3.868, 10.966], [9.75, 8.622, 10.784], [4.847, 7.714, 15.718], [9.425, 10.075, 12.999], [8.663, 4.085, 8.93], [6.852, 1.019, 10.089], [3.695, 9.609, 9.834], [8.177, 4.806, 14.263], [5.059, 5.45, 11.267], [1.915, 1.816, 9.368], [8.544, 5.248, 19.212], [9.102, 10.183, 6.509], [2.8, 1.732, 5.173], [9.939, 0.973, 8.738], [10.332, 8.052, 22.4], [5.128, 2.848, 18.696], [6.104, 2.657, 16.153], [6.832, 2.804, 22.402], [0.055, 5.804, 17.154], [1.585, 4.098, 22.774], [3.332, 1.329, 21.013], [4.852, 0.12, 19.044], [10.33, 9.304, 20.816], [3.332, 2.803, 22.4], [4.993, 1.298, 17.339], [10.429, 9.814, 18.63], [6.585, 7.885, 18.009], [7.936, 3.249, 15.794], [8.582, 1.658, 22.827], [3.332, 6.58, 21.015], [6.833, 6.579, 21.014], [8.58, 9.347, 22.774], [8.582, 5.467, 21.302], [9.326, 8.433, 17.787], [10.333, 6.582, 21.011], [1.581, 1.656, 22.825], [3.21, 9.399, 18.755], [8.577, 1.636, 14.903], [6.716, 5.18, 16.939], [1.242, 2.025, 16.382], [3.332, 8.053, 22.402], [5.082, 1.657, 22.826], [3.704, 7.527, 18.288], [1.356, 8.308, 18.577], [10.331, 1.33, 21.014], [3.554, 5.492, 11.86], [4.385, 2.636, 13.179], [5.082, 6.907, 22.826], [6.798, 4.106, 18.694], [6.831, 9.302, 20.818], [10.331, 4.054, 20.82], [6.285, 0.06, 16.546], [7.568, 9.499, 17.579], [9.538, 10.477, 14.969], [6.833, 8.052, 22.401], [1.667, 5.255, 19.165], [1.712, 0.223, 19.194], [5.078, 4.098, 22.775], [8.578, 4.099, 22.776], [8.384, 3.133, 17.795], [6.832, 1.33, 21.015], [1.294, 2.927, 18.268], [8.584, 6.906, 22.827], [5.082, 0.217, 21.302], [2.186, 7.688, 15.872], [8.267, 9.147, 15.6], [3.332, 4.053, 20.817], [3.198, 3.795, 18.601], [5.249, 6.566, 17.417], [1.581, 0.217, 21.299], [5.192, 5.388, 19.166], [5.082, 5.467, 21.302], [5.081, 9.347, 22.775], [8.58, 0.218, 21.302], [6.832, 4.052, 20.819], [3.41, 5.157, 17.126], [1.827, 6.652, 17.584], [1.58, 9.348, 22.773], [3.25, 2.271, 16.964], [2.101, 2.772, 14.549], [3.332, 9.302, 20.817], [10.332, 2.803, 22.402], [10.188, 4.239, 18.28], [1.581, 5.468, 21.302], [1.581, 6.907, 22.827], [8.548, 0.035, 19.097], [9.728, 6.369, 10.644], [6.823, 3.122, 12.95], [6.198, 9.34, 14.611], [5.424, 8.566, 10.428], [10.311, 3.378, 16.181], [0.26, 4.467, 13.823], [2.813, 0.359, 10.757], [3.534, 9.902, 16.745], [8.698, 6.801, 16.277], [8.246, 7.502, 19.458], [4.222, 3.815, 15.368], [2.168, 3.229, 11.954]]}, "structure_after_r2SCAN": {"cell_angstrom": [10.5, 10.5, 28.0], "elements": "O O Si O O O O O O O Si O O O Si Si O O Si Si O O Si Si O O Si O Si Si O Si Si Si Si Si O Si Si O Si O Si O O O O O Si O O O O O O Si O O O O O O O Si O O Si O O O O O Hf O O Hf O O O O O Hf Hf Hf O Hf O O O O Hf O O O Hf O O Hf Hf O O O O O O O Hf O O O Hf Hf Hf O O O O O O O O Hf O O O Hf Hf Hf O Hf O Hf O O Hf O O O O Hf Hf Hf O O Na O Na Li O Na Li O Na Na Na O", "tags": "010111010010110100001001011111000111000000000101000011110111110111111000211212212211112222212211112211211212211121122121221121121222211211221221111111111111", "positions_angstrom": [[8.918, 8.432, 8.352], [1.217, 0.046, 14.593], [9.775, 1.052, 7.118], [7.795, 2.267, 10.455], [7.197, 7.801, 10.421], [5.758, 1.183, 11.267], [4.837, 8.443, 7.95], [8.527, 4.587, 11.518], [6.283, 1.078, 8.566], [0.777, 1.049, 6.531], [3.549, 8.449, 15.493], [5.702, 6.305, 5.522], [0.619, 0.339, 10.93], [4.999, 6.455, 9.974], [7.134, 6.383, 6.394], [2.189, 9.918, 13.473], [3.78, 4.45, 5.267], [2.109, 9.531, 5.406], [1.842, 8.138, 6.247], [5.511, 2.351, 7.92], [3.516, 9.161, 13.996], [2.535, 3.349, 7.22], [4.111, 5.93, 5.917], [8.83, 3.461, 10.391], [6.579, 3.515, 7.697], [1.356, 8.967, 12.437], [0.419, 1.525, 9.883], [0.966, 5.345, 11.878], [10.494, 9.567, 11.757], [8.345, 8.7, 9.868], [4.159, 5.885, 7.541], [8.142, 3.76, 7.419], [2.794, 3.078, 8.789], [2.84, 2.263, 13.073], [2.239, 4.652, 11.303], [7.497, 4.637, 12.816], [8.94, 2.442, 6.819], [2.239, 0.499, 6.104], [9.228, 8.556, 6.761], [8.087, 7.658, 5.992], [5.133, 6.892, 8.384], [8.111, 5.044, 6.394], [3.501, 2.99, 5.956], [4.367, 2.756, 8.989], [4.866, 2.257, 6.446], [10.314, 2.858, 10.557], [2.849, 6.98, 5.598], [6.283, 5.698, 12.398], [3.508, 9.333, 8.279], [3.264, 0.193, 7.385], [6.653, 6.576, 7.936], [2.259, 8.384, 7.816], [7.832, 10.236, 10.111], [10.49, 0.367, 16.73], [2.765, 0.697, 12.614], [5.622, 2.627, 12.044], [0.204, 7.961, 6.304], [2.385, 4.393, 9.661], [5.426, 3.83, 10.951], [9.786, 8.555, 10.712], [4.905, 7.556, 15.518], [9.469, 9.995, 12.882], [8.663, 4.085, 8.93], [6.894, 1.004, 10.078], [3.682, 9.606, 9.83], [8.267, 4.802, 14.214], [5.106, 5.409, 11.257], [1.913, 1.808, 9.318], [8.595, 5.131, 18.992], [9.102, 10.183, 6.509], [2.8, 1.732, 5.173], [9.939, 0.973, 8.738], [10.382, 7.916, 22.186], [5.18, 2.694, 18.535], [6.204, 2.53, 16.058], [6.881, 2.669, 22.189], [0.127, 5.656, 16.9], [1.634, 3.962, 22.56], [3.381, 1.193, 20.799], [4.918, -0.039, 18.838], [10.38, 9.168, 20.603], [3.381, 2.667, 22.186], [5.048, 1.154, 17.16], [10.467, 9.672, 18.443], [6.634, 7.73, 17.812], [8.021, 3.131, 15.643], [8.632, 1.523, 22.613], [3.381, 6.444, 20.801], [6.882, 6.443, 20.8], [8.63, 9.212, 22.561], [8.632, 5.331, 21.088], [9.356, 8.306, 17.597], [10.382, 6.446, 20.797], [1.63, 1.521, 22.611], [3.255, 9.258, 18.551], [8.587, 1.499, 14.746], [6.761, 5.044, 16.741], [1.299, 1.888, 16.247], [3.382, 7.917, 22.188], [5.131, 1.521, 22.612], [3.753, 7.391, 18.081], [1.404, 8.177, 18.35], [10.381, 1.195, 20.8], [3.61, 5.42, 11.857], [4.454, 2.551, 13.169], [5.132, 6.771, 22.613], [6.843, 3.952, 18.49], [6.88, 9.167, 20.604], [10.38, 3.918, 20.606], [6.308, -0.101, 16.332], [7.588, 9.368, 17.404], [9.575, 10.363, 14.854], [6.883, 7.916, 22.188], [1.71, 5.138, 18.952], [1.76, 0.091, 18.97], [5.127, 3.962, 22.561], [8.628, 3.963, 22.563], [8.453, 2.997, 17.634], [6.882, 1.194, 20.801], [1.362, 2.811, 18.09], [8.634, 6.771, 22.613], [5.131, 0.081, 21.088], [2.24, 7.524, 15.646], [8.31, 9.019, 15.429], [3.381, 3.917, 20.603], [3.28, 3.673, 18.412], [5.298, 6.419, 17.219], [1.63, 0.082, 21.085], [5.215, 5.23, 18.952], [5.131, 5.332, 21.088], [5.131, 9.211, 22.561], [8.63, 0.082, 21.088], [6.881, 3.916, 20.605], [3.464, 5.02, 16.916], [1.885, 6.518, 17.382], [1.629, 9.212, 22.559], [3.318, 2.133, 16.783], [2.119, 2.688, 14.424], [3.382, 9.166, 20.603], [10.382, 2.667, 22.189], [10.252, 4.128, 18.102], [1.63, 5.332, 21.088], [1.63, 6.771, 22.613], [8.584, -0.087, 18.892], [9.901, 6.338, 10.811], [6.882, 3.119, 12.943], [6.264, 9.16, 14.429], [5.376, 8.547, 10.49], [10.351, 3.223, 16.022], [0.455, 4.633, 14.133], [2.761, 0.362, 10.702], [3.567, 9.744, 16.536], [8.686, 6.665, 16.131], [8.286, 7.37, 19.262], [4.365, 3.713, 15.249], [2.347, 3.083, 11.797]]}, "run_times": ["melt and quench of 2 cells with the learned potential PET-MAD, 64 runs (156 atoms): 2,071 to 7,393 s each on 4 vCPUs (AMD EPYC, Intel Xeon).", "r²SCAN relaxation, 126 runs (156 atoms): 105 to 1,042 s each on 16 vCPUs (AMD EPYC, Intel Xeon).", "HSE06 single point, 4 runs (156 atoms): 309 to 415 s each on 16 vCPUs (AMD EPYC)."]}